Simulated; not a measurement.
{"formula": "Y2Mo3Si4", "space_group": "P2_1/c", "property": "surface energy and work function", "of": {"face": "(0 0 1)", "termination": "half a plane of Mo, with Y at 0.40 Å beneath it as cut"}, "method": {"name": "r²SCAN on a slab", "program": "dft", "known_error": "In our r²SCAN tests, work functions were 0.2 eV too low on average and up to 0.7 (37 faces of 16 crystals), and five elements' mean surface energies within 21% of measurement; compounds' are untested."}, "notes": ["The surface stress is rough: in our test on one face of a metal, it went from 0.8 to 1.9 N/m with the mesh and the thickness.", "The cut leaves half of one plane on each side, and a face that ends in a whole plane can have very different values.", "The slab is bare and stoichiometric. A learned potential (PET-OMat) chose its cut and starting positions, from which r²SCAN relaxed it. A reconstruction may have been missed, and no other thickness was tried.", "The remaining notes are on the crystal's structure and ground state.", "A real form can lie above another if it is made at high pressure or temperature. DFT can also misrank two forms, as r²SCAN puts rutile above anatase, and hcp Co above bcc."], "caution": "The crystal's structure or ground state is in some doubt; see the notes after the results.", "structure": {"cell": {"a": 6.848, "b": 6.913, "c": 6.737, "beta": 108.86}, "sites": [["Y", "4e", 0.3088, 0.17, 0.4374], ["Mo", "2a", 0, 0, 0], ["Mo", "4e", 0.2497, 0.6624, 0.2513], ["Si", "4e", 0.0056, 0.6313, 0.8727], ["Si", "4e", 0.4094, 0.5454, 0.6307]], "relaxed_in": "r²SCAN", "starting_structure": "a calculated one from the Materials Project", "slab": {"atoms": 72, "thickness_A": 12.7, "surface_cell": {"a": 6.91, "b": 13.7, "gamma": 90.0}}}, "values": {"surface_energy_J_per_m2": 2.17, "work_function_eV": 3.43, "tensile_surface_stress_averaged_over_directions_N_per_m": 2.2, "outer_atoms_move_out_from_slab_middle_A": {"Mo": -0.32}}, "ground_state": {"method": "r²SCAN", "program": "dft", "energy_above_hull_meV_per_atom": 7, "magnetic_order": "none"}, "notes_on_the_results": {"notes": ["The cut breaks 14.8 Mo–Si (2.56 to 2.69 Å), 12.7 Y–Mo (3.23 to 3.28 Å), 12.7 Y–Si (2.85 to 3.05 Å), 6.3 Y–Y (3.42 to 3.55 Å), 4.2 Mo–Mo (2.97 to 3.06 Å) and 4.2 Si–Si (2.52 to 2.54 Å) bonds per nm², for the two new faces together.", "Another cut of this face gives 2.19 J/m², as the mean of its two sides.", "The remaining notes are on the crystal's structure and ground state.", "The crystal lies 7 meV per atom above another structure of this formula, one built by analogy with a form of Lu₂Mo₃Si₄, in space group Pnma."]}, "run_times": {"this_property": ["The learned potential PET-OMat, first guess at the structure, which DFT may not use (18 atoms): 8 s on 4 vCPUs (AMD EPYC).", "The learned potential PET-OMat, screening and relaxations of candidate slabs, 3 runs (at most 112 atoms): from 51 s (1 face) to 3.8 min (15 faces) on 16 vCPUs (Intel Xeon), summing to 5.8 min.", "r²SCAN relaxation in a fixed cell, 4 runs (cell with vacuum): from 46 s (36 atoms, 36 k-points, 4 steps) to 2.2 min (72 atoms, 18 k-points, 6 steps) on 16 vCPUs (AMD EPYC), summing to 5.1 min.", "r²SCAN single point, 8 runs: from 28 s (18 atoms, 720 k-points) to 2.0 min (72 atoms, 32 k-points, cell with vacuum) on 16 vCPUs (AMD EPYC), summing to 7.8 min.", "Together these used 5.0 vCPU-hours.", "These runs were for 4 cuts of its faces together."]}}